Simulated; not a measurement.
{"formula": "Bi3O2F5", "space_group": "Pnma", "property": "orbital make-up of the electronic states", "method": {"name": "r²SCAN, with Löwdin's projections of the states", "program": "our DFT code", "known_error": "In our tests on 61 crystals, our DFT code and VASP agreed within 0.05 eV on a centre and 1 point on a share nine times in ten, but another choice of orbitals often changes a share by 10 to 60% of itself, and typically moves a centre by 0.1 eV, or by 0.3 for an early metal's d and 0.7 for a metal's p."}, "notes": ["Our DFT code projects the states on free atoms' orbitals, made orthogonal by Löwdin's method, and our own script averages over energy, so counts and shares are approximate.", "A shell's centre is the mean energy of the middle 80% of its filled states, over all its element's atoms, and its marks are the means around their 10% and 90% points. Its count includes its share of the bonds, so a formally empty shell has one too.", "What a shell has below the lowest energy that is counted, as in the 2s bands of N, O and F, is left out, so its count can be short.", "Energies are from the valence-band top, and states are counted down to −12 eV, or −17 for Bi 6s. A shell may have gaps between its marks, so its centre is a mean and needn't be a level. Weight in a distant band can pull a mark far out, and the centre too.", "The shares of the highest filled and the lowest empty state are means over any states that are degenerate with them. Those within 0.3 eV can differ, since a flatter band nearby can outweigh that state.", "The rest of the states lies in shells that aren't named, such as most elements' outer s, or in no orbital, as between the atoms.", "These states are calculated without spin–orbit coupling, which would split Bi 6p.", "The remaining notes are on the crystal's structure and ground state.", "With spin–orbit coupling a gap in r²SCAN is usually too narrow, so it needn't be nearer the real one than the gap without."], "caution": "The crystal's structure or ground state is in some doubt; see the notes after the results.", "structure": {"cell": {"a": 5.547, "b": 17.622, "c": 6.014}, "sites": [["Bi", "4c", 0.2422, 0.25, 0.0405], ["Bi", "8d", 0.1965, 0.5989, 0.964], ["O", "8d", 0.0171, 0.1706, 0.2641], ["F", "4c", 0.323, 0.25, 0.5875], ["F", "8d", 0.0752, 0.02, 0.2132], ["F", "8d", 0.1566, 0.1268, 0.8487]], "relaxed_in": "r²SCAN", "starting_structure": "a calculated one from the Materials Project"}, "values": {"filled_shells": {"Bi 6s": {"electrons_per_atom": 1.8, "centre_eV": -7.59, "lower_mark_eV": -9.5, "upper_mark_eV": -0.5}, "Bi 6p": {"electrons_per_atom": 1.1, "centre_eV": -3.67, "lower_mark_eV": -4.9, "upper_mark_eV": -0.9}, "O 2p": {"electrons_per_atom": 5.0, "centre_eV": -2.03, "lower_mark_eV": -5.7, "upper_mark_eV": -0.3}, "F 2p": {"electrons_per_atom": 5.6, "centre_eV": -3.1, "lower_mark_eV": -4.8, "upper_mark_eV": -1.6}}, "shares_within_0.3_eV_of_the_valence_band_top_percent": {"O 2p": 51, "F 2p": 21, "Bi 6s": 19, "Bi 6p": 7, "the rest": 2}, "shares_within_0.3_eV_of_the_conduction_band_bottom_percent": {"Bi 6p": 80, "F 2p": 6, "Bi 6s": 2, "O 2p": 1, "the rest": 11}, "shares_of_the_highest_filled_state_percent": {"O 2p": 58, "F 2p": 19, "Bi 6s": 16, "Bi 6p": 6, "the rest": 2}, "shares_of_the_lowest_empty_state_percent": {"Bi 6p": 80, "F 2p": 5, "Bi 6s": 3, "O 2p": 1, "the rest": 11}}, "ground_state": {"method": "r²SCAN", "program": "our DFT code", "energy_above_hull_meV_per_atom": 16, "magnetic_order": "none"}, "notes_on_the_results": {"notes": ["The remaining notes are on the crystal's structure and ground state.", "Learned potentials relaxed some other structures of this formula and put them higher, and DFT didn't calculate them, so one may still be lower.", "The ground state's band edges weren't searched for again with spin–orbit coupling, so its gap with that may be too wide.", "Without spin–orbit coupling, a wide gap in r²SCAN of an oxide of Bi is typically within about 10% of the measured edge of absorption."]}, "run_times": {"this_property": ["Our DFT code, r²SCAN single point with density of states (40 atoms, 60 k-points, 360-point k-mesh for the density of states): 99 s on 16 vCPUs (AMD EPYC)."]}}